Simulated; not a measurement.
{"formula": "Fe2RhCu", "space_group": "P4/mmm", "property": "plasma frequency and Fermi velocity", "method": {"name": "r²SCAN", "program": "The DFT code and BoltzTraP2 26.3.1", "known_error": "In our tests on 28 metals, its plasma frequencies missed the measured ones by 13% in the median and were mostly too high, most of all in the magnets Fe and FeSn, at 1.7 and 2.6 times the measured."}, "notes": ["BoltzTraP2 interpolated the bands from 360 irreducible k-points. The sums over the Fermi surface are at 300 K, without spin–orbit coupling. The plasma frequency is Drude's, unscreened. All electrons are taken to have one mean free path λ, which isn't calculated. Correlations that make electrons heavier are left out.", "These are the figures of the magnetic order that is given, and can change much with that order.", "The remaining notes are on the crystal's structure and ground state.", "r²SCAN puts the magnetic metals Cr, Fe and Co too low in energy beside many of their compounds, so one that has been made can seem unstable, most of all where that element is among its competing phases.", "r²SCAN can give a metal moments that are too large, or that the real one lacks, and can choose the wrong order."], "caution": "The crystal's structure or ground state is in some doubt; see the notes after the results.", "structure": {"cell": {"a": 3.673, "c": 3.718}, "sites": [["Fe", "2e", 0, 0.5, 0.5], ["Rh", "1a", 0, 0, 0], ["Cu", "1c", 0.5, 0.5, 0]], "relaxed_in": "r²SCAN", "starting_structure": "a calculated one from the Alexandria database"}, "values": {"plasma_frequency_eV": 6.07, "rms_fermi_velocity_1e5_m_per_s": 5.5, "resistivity_times_mean_free_path_1e-16_ohm_m2": 8.8, "lowest_plasma_frequency_eV": 6.07, "highest_plasma_frequency_eV": 6.08, "resistivity_times_mean_free_path_along_best_axis_1e-16_ohm_m2": 8.63, "resistivity_times_mean_free_path_along_worst_axis_1e-16_ohm_m2": 8.89, "spin_polarisation_of_current_percent": 41}, "ground_state": {"method": "r²SCAN", "program": "dft", "energy_above_hull_meV_per_atom": 104, "magnetic_order": "ferromagnetic"}, "notes_on_the_results": {"notes": ["The plasma frequency is 6.07 eV in the ab plane and 6.08 along c, with a root mean square of 6.07.", "The resistivity times λ is 8.89 × 10⁻¹⁶ Ω m² in the ab plane and 8.63 along c, with a harmonic mean of 8.80.", "The mean plasma frequency is 5.09 eV for the majority spin and 3.31 eV for the minority spin, which add in squares. In these sums the two spins have 0.15 and 0.44 states per eV and atom, with root-mean-square velocities of 9.12 and 3.47 × 10⁵ m/s. With one relaxation time, the current's spin polarisation is 41%, in favour of the majority spin.", "The remaining notes are on the crystal's structure and ground state.", "The ground state leaves out spin–orbit coupling, which is strong on Rh, and can change or remove the moments, and with them the order and any gap."]}, "run_times": {"this_property": ["r²SCAN single point with band energies (4 atoms, 4,056 k-points, bands at 144 k-points, spin-polarised): 35 s on 4 vCPUs (Intel Xeon).", "r²SCAN single point with band energies, 2 runs (4 atoms, 4,056 k-points, spin-polarised): 14 s (bands at 360 k-points) and 23 s (bands at 320 k-points) on 16 vCPUs (Intel Xeon).", "BoltzTraP2, band interpolation and Boltzmann transport, 2 runs (4 atoms, 10 bands): 19 s (144 irreducible k-points) and 20 s (360 irreducible k-points) on 4 vCPUs (AMD EPYC).", "Together these used 15 vCPU-minutes."]}}